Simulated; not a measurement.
{"property": "hyperfine couplings of a paramagnetic defect, as ESR and ENDOR would see them", "host": "α-Al₂O₃", "formula": "Al2O3", "defect": "Ag on a site of Al", "symbol": "Ag_Al", "charge": 0, "spin_S": "1", "method": "Every coupling is calculated by DFT, and not measured, in the plane-wave PAW program VASP 6.6.1 (a patched build), with the tensors as in Szász, Hornos, Marsman and Gali (Phys. Rev. B 88, 075202). Each is under its method's name: the screened hybrid HSE06; DD-PBE0, an unscreened hybrid with a share of 1/ε∞ = 0.322 of exact exchange (with ε∞ from r²SCAN in our DFT code); the meta-GGA r²SCAN; or the GGA PBEsol. With less exact exchange a trapped carrier tends to spread further. The cell has 190 sites, on r²SCAN's lattice from our DFT code, with the Γ point alone, a cutoff of 400 eV and the PAW files Ag_sv_GW, Al_GW and O. The starting structure and the spin came from an earlier search over sites, shapes and spins, in r²SCAN and HSE06 in our DFT code. HSE06 relaxed it at that spin, aiming at forces under 0.05 eV/Å. Each method was then made self-consistent at that one structure and spin, from HSE06's orbitals. The contact term includes VASP's perturbative term for the core's polarisation at Ag and O, which VASP finds with a GGA's potential in every method. It leaves out the frozen core's polarisation at Al. No zero-field splitting is given, since this method can't give one for spins on heavier atoms or on separate anions. The calculation is scalar-relativistic, with no spin–orbit coupling, and so has no g shift and no orbital term. It has no vibrations either. Nuclear spins, moments and abundances are from EasySpin's table, after Stone (IAEA INDC(NDS)-0658 and 0650).", "lab_check": "For transition-metal guests' own nuclei, the method missed its check against 28 measured couplings: HSE06's median error in a coupling's size was 39%, with 8 within 30%. DD-PBE0's was 39%, r²SCAN's 51% and PBEsol's 48%. Even the 16 d³ and d⁵ ions of V to Fe, which have little orbital moment, were all too small in size in HSE06, by 30 to 57%. The 5 d⁷ and d⁸ ions of Co, Ni and Cu, whose orbital term is left out, were all too large, by 15 to 216%. For nuclei other than transition-metal guests' own, the method passed its check against 73 measured couplings of 45 centres: HSE06's median error in a coupling's size was 7%, with 65 within 30%. DD-PBE0's was 7%, r²SCAN's 10% and PBEsol's 19%. HSE06's median error in 16 measured quadrupole couplings' sizes was 8%, and 58 of 71 centres had the point group of their source's model. Signs weren't checked, and many of the measured values were read from abstracts or from others' tables. Another 8 measured centres have no finished calculation.", "known_error": "In tests in HSE06 on a few centres, the largest coupling of the atom with the most spin changed by up to 7% in a cell twice as large (5 centres, in SiC, AlN, Si₃N₄ and HfO₂), by up to 3% with a higher cutoff and finer grids (9 centres), and by under 1% when relaxed further (10). In the first two of those tests, weaker couplings changed by up to 11% and 6%. All of those were at the Γ point. For five more centres in smaller cells of InGaZnO₄, In₂O₃ and ZnO, three of them at a mean-value point, the higher cutoff and finer grids changed none by over 4%. In narrower gaps the spin reaches further, and the errors are larger: for Se⁺ in Si, in PBEsol, 512 sites on a mesh changed the nearest Si's coupling by about 20%, and a weaker one by over a factor of two. Each PAW file was tested on a few small radicals or free ions, against all-electron X2C in PySCF in the same functional, with the coupling's operator by our own code. Each isotope below has VASP's error in a for the worst test with s-like spin, and for the worst with pure p or d spin, whose a comes from polarisation alone, where there was such a test. Those errors are percentages of the all-electron HSE06 value, and a positive one lies on the side away from zero. With p or d spin, much of r²SCAN's and PBEsol's difference from HSE06 in a is this error in the core's treatment, so b and the atoms' spins compare the functionals more fairly. The field gradients weren't tested in that way. Quadrupole couplings of B, Zn, Ga, Ge and In may be somewhat off. Searching 47 defects again, with three times the random moves, found a state that was over 0.1 eV lower at 5 of their 154 stable charges (3%), all in oxides.", "definitions": "Couplings are for H = S·A·I, with the state's whole spin S, and include the sign of the isotope's magnetic moment. The isotropic part a is the contact term. The axial part b is half of the dipolar principal value of largest size, so an axial tensor has a + 2b along its axis and a − b across it. At g = 2, 28.0 MHz splits a line by 1 mT. Vzz is the electric field gradient's principal value of largest size, and η is |Vxx − Vyy|/|Vzz|. In the methods other than HSE06, b and Vzz are from the principal values whose axes lie nearest to HSE06's. An atom's spin is the net spin, in electrons, of all the space that is nearer to it than to any other atom, so a vacancy's is shared among its neighbours. The parts by angular momentum are those within its PAW sphere, which misses much of a diffuse orbital and can take in some of a neighbour's. Places are in Å from the defect's middle. They and the axes are in the Cartesian frame of the primitive cell below. A small v is a vacancy.", "notes": ["Spin lies in the d shell of Ag. Except in high-spin d⁵ and octahedral d³, the missing orbital term can change its couplings by up to a factor of three, or even their sign.", "The quadrupole coupling of Al may be somewhat too small, through its PAW file."], "structure_in_HSE06": {"in_words": "One Ag lies on a 6-fold site of Al, with 6 O at 2.04 to 2.13 Å.", "atoms_as_element_x_y_z_spin": ["Ag 0.00 0.00 0.00 0.85", "O 1.85 -0.12 0.85 0.18", "O -1.03 -1.54 0.85 0.18", "O -0.82 1.66 0.85 0.18", "O 0.81 -1.31 -1.47 0.18", "O 0.73 1.36 -1.47 0.18", "O -1.54 -0.05 -1.47 0.18"]}, "spin_on_all_atoms_by_element": {"HSE06": {"Ag": 0.85, "Al": -0.01, "O": 1.16}, "DD-PBE0": {"Ag": 0.88, "Al": -0.01, "O": 1.14}, "r²SCAN": {"Ag": 0.81, "Al": -0.01, "O": 1.2}, "PBEsol": {"Ag": 0.77, "Al": 0.01, "O": 1.22}}, "isotopes": {"¹⁰⁷Ag": {"I": "1/2", "γ/2π_MHz/T": -1.731, "natural_abundance_percent": 51.839, "tests_on_radicals": {"with pure d spin": {"all_electron_a_in_HSE06_MHz": 108, "VASP's_error_percent": {"HSE06": 2}}, "with s-like spin": {"all_electron_a_in_HSE06_MHz": -1759, "VASP's_error_percent": {"HSE06": 1, "r²SCAN": 1, "PBEsol": 0}}, "VASP's_error_in_b_in_HSE06_percent": 1}}, "¹⁷O": {"I": "5/2", "γ/2π_MHz/T": -5.774, "Q_barn": -0.0256, "natural_abundance_percent": 0.038, "tests_on_radicals": {"with s-like spin": {"all_electron_a_in_HSE06_MHz": -275, "VASP's_error_percent": {"HSE06": 3, "r²SCAN": 15, "PBEsol": 6}}, "with pure p spin": {"all_electron_a_in_HSE06_MHz": -58.8, "VASP's_error_percent": {"HSE06": 5, "r²SCAN": 69, "PBEsol": 19}}, "VASP's_error_in_b_in_HSE06_percent": 2}}, "²⁷Al": {"I": "5/2", "γ/2π_MHz/T": 11.103, "Q_barn": 0.1466, "natural_abundance_percent": 100.0, "tests_on_radicals": {"with s-like spin": {"all_electron_a_in_HSE06_MHz": 640, "VASP's_error_percent": {"HSE06": -1, "r²SCAN": -5, "PBEsol": 0}}, "with pure p spin": {"all_electron_a_in_HSE06_MHz": -118, "VASP's_error_percent": {"HSE06": 4, "r²SCAN": 11, "PBEsol": -4}}, "VASP's_error_in_b_in_HSE06_percent": 0}}}, "about_the_shells": "No symmetry was imposed on the runs. The approximate point group has those of the crystal's operations that keep the nearby atoms within 0.07 Å (0.2 Å in a flexible network, if its bonds match), and the main spins and their couplings within 15%, in HSE06 or on a mesh if one was run. Spins and tensors are averaged over it, since the supercell and its k-point often have less symmetry than the defect. Where they split like nuclei by more than that, the group found is too low. A shell is the nuclei of one element that lie about as far from the defect's middle and whose principal values match within about 5% of the largest, by symmetry or by chance. Its values are their mean, and its place, neighbours and axis are those of one of them. Only the defect's own atoms, those with the most spin and the most strongly coupled are given, and none that lies nearly as close to the defect's image in the next cell. The values are for one frozen structure, whose spin can be gathered on fewer atoms than ESR finds. A real centre that hops or tunnels between like distortions shows their average, and one on another of the host's sites may differ.", "approximate_point_group": "C3", "shells": [{"nucleus": "¹⁰⁷Ag", "count": 1, "role": "the defect's own and the one with the most spin in HSE06", "place_Å": "0.00 0.00 0.00", "neighbours": "6 O at 2.04 to 2.13 Å", "spin_on_each_atom": {"HSE06": 0.849, "DD-PBE0": 0.877, "r²SCAN": 0.809, "PBEsol": 0.771}, "spin_in_its_sphere_in_HSE06": {"s": -0.01, "p": -0.011, "d": 0.887}, "isotropic_a_MHz": {"HSE06": 97.3, "DD-PBE0": 110, "r²SCAN": 83.2, "PBEsol": 48.4}, "core's_part_of_a_in_HSE06_MHz": 18.6, "axial_b_MHz": {"HSE06": 1.61, "DD-PBE0": 1.67, "r²SCAN": 1.43, "PBEsol": 1.39}, "principal_values_in_HSE06_MHz": [101, 95.7, 95.7], "axis_of_b_in_HSE06": "0.00 0.00 1.00"}, {"nucleus": "¹⁷O", "count": 3, "place_Å": "-0.82 1.66 0.85", "from_the_nearest_atom_with_the_most_spin_Å": 2.04, "neighbours": "3 Al at 1.82 to 1.95 Å and 1 Ag at 2.04 Å", "spin_on_each_atom": {"HSE06": 0.176, "DD-PBE0": 0.174, "r²SCAN": 0.179, "PBEsol": 0.177}, "spin_in_its_sphere_in_HSE06": {"s": 0.008, "p": 0.157}, "isotropic_a_MHz": {"HSE06": -29.8, "DD-PBE0": -31.7, "r²SCAN": -32.4, "PBEsol": -23.8}, "core's_part_of_a_in_HSE06_MHz": 12.9, "axial_b_MHz": {"HSE06": -16.1, "DD-PBE0": -16.2, "r²SCAN": -16.1, "PBEsol": -15.2}, "principal_values_in_HSE06_MHz": [-62.1, -13.7, -13.6], "axis_of_b_in_HSE06": "-0.42 0.88 0.22", "quadrupole_coupling_eQVzz/h_MHz": {"HSE06": -3.39, "DD-PBE0": -3.4, "r²SCAN": -3.24, "PBEsol": -3.25}, "η_in_HSE06": 0.86}, {"nucleus": "¹⁷O", "count": 3, "place_Å": "0.73 1.36 -1.47", "from_the_nearest_atom_with_the_most_spin_Å": 2.13, "neighbours": "3 Al at 1.84 to 1.99 Å and 1 Ag at 2.13 Å", "spin_on_each_atom": {"HSE06": 0.18, "DD-PBE0": 0.178, "r²SCAN": 0.181, "PBEsol": 0.183}, "spin_in_its_sphere_in_HSE06": {"s": 0.008, "p": 0.16}, "isotropic_a_MHz": {"HSE06": -29.3, "DD-PBE0": -30.9, "r²SCAN": -31.9, "PBEsol": -24.3}, "core's_part_of_a_in_HSE06_MHz": 13.2, "axial_b_MHz": {"HSE06": -16.4, "DD-PBE0": -16.4, "r²SCAN": -16.2, "PBEsol": -15.5}, "principal_values_in_HSE06_MHz": [-62.0, -12.9, -12.9], "axis_of_b_in_HSE06": "-0.17 -0.63 0.76", "quadrupole_coupling_eQVzz/h_MHz": {"HSE06": 2.79, "DD-PBE0": 2.8, "r²SCAN": 2.6, "PBEsol": 2.6}, "η_in_HSE06": 0.84}, {"nucleus": "²⁷Al", "count": 1, "place_Å": "0.00 0.00 -2.72", "from_the_nearest_atom_with_the_most_spin_Å": 2.72, "neighbours": "6 O at 1.86 to 1.99 Å", "spin_on_each_atom": {"HSE06": -0.005, "DD-PBE0": -0.005, "r²SCAN": -0.004, "PBEsol": -0.003}, "spin_in_its_sphere_in_HSE06": {"s": -0.001, "p": -0.002, "d": -0.001}, "isotropic_a_MHz": {"HSE06": -4.71, "DD-PBE0": -4.81, "r²SCAN": -4.92, "PBEsol": -4.78}, "axial_b_MHz": {"HSE06": 0.46, "DD-PBE0": 0.47, "r²SCAN": 0.46, "PBEsol": 0.44}, "principal_values_in_HSE06_MHz": [-5.18, -5.18, -3.79], "axis_of_b_in_HSE06": "0.00 0.00 1.00", "quadrupole_coupling_eQVzz/h_MHz": {"HSE06": 3.25, "DD-PBE0": 3.29, "r²SCAN": 3.08, "PBEsol": 3.12}, "η_in_HSE06": 0.0}, {"nucleus": "²⁷Al", "count": 3, "place_Å": "-0.01 2.79 -0.52", "from_the_nearest_atom_with_the_most_spin_Å": 2.84, "neighbours": "6 O at 1.85 to 1.97 Å", "spin_on_each_atom": {"HSE06": -0.004, "DD-PBE0": -0.004, "r²SCAN": -0.004, "PBEsol": -0.002}, "spin_in_its_sphere_in_HSE06": {"s": -0.001, "p": -0.002, "d": -0.001}, "isotropic_a_MHz": {"HSE06": -4.47, "DD-PBE0": -4.56, "r²SCAN": -4.71, "PBEsol": -4.36}, "axial_b_MHz": {"HSE06": 0.47, "DD-PBE0": 0.47, "r²SCAN": 0.45, "PBEsol": 0.43}, "principal_values_in_HSE06_MHz": [-5.13, -4.74, -3.54], "axis_of_b_in_HSE06": "0.01 0.99 -0.17", "quadrupole_coupling_eQVzz/h_MHz": {"HSE06": -1.91, "DD-PBE0": -1.93, "r²SCAN": -1.82, "PBEsol": -1.83}, "η_in_HSE06": 0.41}, {"nucleus": "¹⁷O", "count": 3, "place_Å": "3.88 -1.40 0.80", "from_the_nearest_atom_with_the_most_spin_Å": 4.2, "neighbours": "4 Al at 1.84 to 2.00 Å", "spin_on_each_atom": {"HSE06": 0.012, "DD-PBE0": 0.011, "r²SCAN": 0.015, "PBEsol": 0.016}, "spin_in_its_sphere_in_HSE06": {"s": 0.001, "p": 0.01}, "isotropic_a_MHz": {"HSE06": -2.61, "DD-PBE0": -2.55, "r²SCAN": -3.23, "PBEsol": -2.86}, "core's_part_of_a_in_HSE06_MHz": 0.81, "axial_b_MHz": {"HSE06": -1.11, "DD-PBE0": -1.03, "r²SCAN": -1.33, "PBEsol": -1.4}, "principal_values_in_HSE06_MHz": [-4.84, -1.55, -1.45], "axis_of_b_in_HSE06": "0.81 -0.56 -0.17", "quadrupole_coupling_eQVzz/h_MHz": {"HSE06": 2.2, "DD-PBE0": 2.2, "r²SCAN": 2.08, "PBEsol": 2.04}, "η_in_HSE06": 0.79}, {"nucleus": "¹⁷O", "count": 3, "place_Å": "-3.12 0.12 -3.55", "from_the_nearest_atom_with_the_most_spin_Å": 4.73, "neighbours": "4 Al at 1.85 to 1.97 Å", "spin_on_each_atom": {"HSE06": 0.011, "DD-PBE0": 0.01, "r²SCAN": 0.013, "PBEsol": 0.016}, "spin_in_its_sphere_in_HSE06": {"p": 0.009}, "isotropic_a_MHz": {"HSE06": -1.55, "DD-PBE0": -1.54, "r²SCAN": -2.08, "PBEsol": -1.59}, "core's_part_of_a_in_HSE06_MHz": 0.77, "axial_b_MHz": {"HSE06": -1.03, "DD-PBE0": -0.95, "r²SCAN": -1.25, "PBEsol": -1.36}, "principal_values_in_HSE06_MHz": [-3.62, -0.53, -0.51], "axis_of_b_in_HSE06": "0.57 -0.11 0.81", "quadrupole_coupling_eQVzz/h_MHz": {"HSE06": 2.51, "DD-PBE0": 2.53, "r²SCAN": 2.36, "PBEsol": 2.27}, "η_in_HSE06": 0.49}, {"nucleus": "²⁷Al", "count": 3, "place_Å": "-2.42 1.39 1.67", "from_the_nearest_atom_with_the_most_spin_Å": 3.25, "neighbours": "6 O at 1.82 to 1.99 Å", "spin_on_each_atom": {"HSE06": 0.0, "DD-PBE0": 0.0, "r²SCAN": 0.0, "PBEsol": 0.001}, "spin_in_its_sphere_in_HSE06": {"s": -0.001, "p": -0.001, "d": 0.001}, "isotropic_a_MHz": {"HSE06": -2.71, "DD-PBE0": -2.86, "r²SCAN": -2.82, "PBEsol": -2.12}, "axial_b_MHz": {"HSE06": 0.39, "DD-PBE0": 0.39, "r²SCAN": 0.37, "PBEsol": 0.39}, "principal_values_in_HSE06_MHz": [-3.31, -2.89, -1.93], "axis_of_b_in_HSE06": "0.83 -0.14 -0.54", "quadrupole_coupling_eQVzz/h_MHz": {"HSE06": -3.0, "DD-PBE0": -3.01, "r²SCAN": -2.93, "PBEsol": -2.97}, "η_in_HSE06": 0.94}], "agreement_between_methods": {"about": "Each is against HSE06. The overlap is 1 − Σ|s − s′|/Σ(|s| + |s′|) over all atoms, and is 1 where their spins are the same. The counts and the mean are over the shells above that have a principal value of 5 MHz or more in HSE06, and the mean is of the changes' sizes, in the principal value whose axis lies nearest to that of HSE06's largest.", "DD-PBE0": {"overlap_of_the_atoms'_spins": 0.99, "shells_with_the_same_sign_of_a": "5 of 5", "same_strongest_shell": true, "mean_change_in_the_largest_principal_value_percent": 5}, "r²SCAN": {"overlap_of_the_atoms'_spins": 0.98, "shells_with_the_same_sign_of_a": "5 of 5", "same_strongest_shell": true, "mean_change_in_the_largest_principal_value_percent": 6}, "PBEsol": {"overlap_of_the_atoms'_spins": 0.96, "shells_with_the_same_sign_of_a": "5 of 5", "same_strongest_shell": false, "mean_change_in_the_largest_principal_value_percent": 15}}, "host_crystal": {"space_group": "R-3c", "primitive_cell_Å": ["-4.7596 0.0000 0.0000", "2.3798 -4.1219 0.0000", "-2.3798 1.3740 4.3321"], "supercell_matrix": [[-2, -3, -1], [0, 2, -1], [3, 0, -1]], "nearest_image_Å": 12.7}, "run_times": ["a rough start in PBEsol or PBEsol+U, an HSE06 relaxation, and the couplings in HSE06 and then in the three other methods, in VASP (190 atoms): 4,581 s on 16 vCPUs (AMD EPYC)."]}